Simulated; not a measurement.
{"formula": "Y6SbAs2P3", "space_group": "C2/m", "property": "plasma frequency and Fermi velocity", "method": {"name": "r²SCAN", "program": "The DFT code and BoltzTraP2 26.3.1", "known_error": "In our tests on 28 metals, its plasma frequencies missed the measured ones by 13% in the median and were mostly too high, most of all in the magnets Fe and FeSn, at 1.7 and 2.6 times the measured."}, "notes": ["BoltzTraP2 interpolated the bands from 557 irreducible k-points. The sums over the Fermi surface are at 300 K, without spin–orbit coupling. The plasma frequency is Drude's, unscreened. All electrons are taken to have one mean free path λ, which isn't calculated. Correlations that make electrons heavier are left out."], "values": {"plasma_frequency_eV": 1.74, "rms_fermi_velocity_1e5_m_per_s": 5.5, "resistivity_times_mean_free_path_1e-16_ohm_m2": 93.3, "lowest_plasma_frequency_eV": 1.64, "highest_plasma_frequency_eV": 1.87, "resistivity_times_mean_free_path_along_best_axis_1e-16_ohm_m2": 77.8, "resistivity_times_mean_free_path_along_worst_axis_1e-16_ohm_m2": 108}, "structure": {"cell": {"a": 17.949, "b": 4.101, "c": 8.253, "beta": 103.42}, "sites": [["Y", "4i", 0.1666, 0, 0.5865], ["Y", "4i", 0.1729, 0, 0.0834], ["Y", "4i", 0.4989, 0, 0.266], ["Sb", "2a", 0, 0, 0], ["As", "4i", 0.333, 0, 0.6656], ["P", "2c", 0, 0, 0.5], ["P", "4i", 0.3338, 0, 0.1681]], "relaxed_in": "r²SCAN", "starting_structure": "a calculated one from the Alexandria database"}, "ground_state": {"method": "r²SCAN", "program": "dft", "energy_above_hull_meV_per_atom": 28, "magnetic_order": "none"}, "notes_on_the_results": {"notes": ["The plasma frequency is 1.87 eV at 2° from the normal to the bc plane, 1.69 along b and 1.64 at 2° from c, with a root mean square of 1.74. On their own k-mesh, these sums have 0.094 states per eV and atom at the Fermi level.", "The resistivity times λ is 77.8 × 10⁻¹⁶ Ω m² at 2° from the normal to the bc plane, 99.7 along b and 108 at 2° from c, with a harmonic mean of 93.3."]}, "run_times": {"this_property": ["r²SCAN single point with band energies, 5 runs (12 atoms, 160 k-points): from 14 s (bands at 85 k-points) to 24 s (bands at 557 k-points) on 16 vCPUs (AMD EPYC), summing to 1.7 min.", "BoltzTraP2, band interpolation and Boltzmann transport, 3 runs (12 atoms, 5 bands): from 4 s (85 irreducible k-points) to 5 s (557 irreducible k-points) on 4 vCPUs (AMD EPYC), summing to 13 s.", "Together these used 28 vCPU-minutes."]}}